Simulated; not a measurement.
{"material": "amorphous Sc₀.₈Nd₀.₂O₁.₂₉N₀.₁₄ on 4H-SiC", "family": "amorphous insulators on GaN and silicon carbide", "design": {"channel": "4H-SiC", "host": "Sc", "guest": "Nd", "share": 0.2, "nitrogen": 0.1}, "what": "one periodic stack of amorphous Sc₀.₈Nd₀.₂O₁.₂₉N₀.₁₄ and 4H-SiC(0001), with two interfaces", "formula": "Nd8Sc33C120H24N7O63Si120", "method": "Quenched from the melt with the learned potential PET-MAD, and partly relaxed in r²SCAN (our DFT code) with the channel's inner planes held. The barriers use this stack's line-up, HSE06 edges for the channel, and dielectric-dependent PBE0 edges for the vibrating glass. The channel is two mirrored halves, whose backs are capped with hydrogen and face each other across a gap.", "check_against_measurements": {"summary": "Barriers for holes were compared with 18 photoemission values from three groups, mostly of simple oxides on GaN. A change of insulator within one group's values was 0.63 eV off, against 1.03 eV for predicting no change, but among the metal oxides alone it was hardly better than predicting no change. Barriers for electrons failed the same check (1.6 eV off, no better than no change), and oxynitrides, the interface's own dipole and the other properties are unchecked.", "properties": {"barrier for holes": {"bar": "missed, with an error in a change of 0.63 eV, where 0.5 was allowed and predicting no change gives 1.03", "least_change_taken_as_resolved": "0.65 eV"}}, "failed": {"barrier for electrons": "an error in a change of 1.63 eV, against a bar of 0.50 and 1.60 for predicting no change"}}, "known_limit": "Against 12 measured cases on GaN and SiC, ten of this method's conduction edges were within about 0.8 eV, as often high as low. MgO's was about 3 eV too low, and that of an oxide of Al and Ti 1.5 eV too high. So a change in the barrier for electrons between insulators was no better than predicting none. Where our DFT code holds a lanthanide's 4f shell in the core, it uses pslibrary's PAW files with an added f projector. That projector was set by agreement with VASP, so a repeat in VASP isn't wholly independent.", "caveats": ["The learned potential treated Nd as La. DFT has Nd with its 4f shell in the core, so the edges leave out any 4f levels.", "By our own rule, a cell is partly crystallised if its cations' strongest Bragg peak is over half a perfect crystal's. Glassy ones have 0.15 to 0.4 of it, and some lie between.", "The hybrid's gaps of these glasses can miss those of real films by about 2 eV either way. Silica's is 9.9 eV against a measured 8.9 (Afanas'ev and Stesmans, 2000), and MgO's barriers on GaN are 2.3 eV for holes and 0.1 for electrons, against a measured 1.2 and 2.8 (Supardan and colleagues, 2019)."], "quench_ps": 13.8, "partly_crystallised": false, "strongest_bragg_peak_of_the_cations": 0.381, "barriers_ev": {"electrons": 0.099, "holes": 1.55}, "r2scan_gap_at_one_k_point_ev": 2.279, "largest_force_left_ev_angstrom": 0.054, "structure_from_learned_potential": {"lattice_angstrom": [[9.228, 5.328, 0.0], [-9.228, 5.328, 0.0], [0.0, 0.0, 44.935]], "sites_fractional": [["Si", 0.9991, 0.5042, 0.6095], ["Si", 0.1647, 0.8364, 0.6101], ["Si", 0.9985, 0.0008, 0.6107], ["Si", 0.1634, 0.3344, 0.6099], ["Si", 0.3315, 0.6688, 0.61], ["Si", 0.3338, 0.1708, 0.6104], ["Si", 0.4977, 0.501, 0.6103], ["Si", 0.663, 0.8342, 0.6095], ["Si", 0.4978, 0.0014, 0.6105], ["Si", 0.6667, 0.3366, 0.6105], ["Si", 0.832, 0.668, 0.6109], ["Si", 0.8311, 0.1678, 0.6086], ["C", 0.1665, 0.6701, 0.5961], ["C", 0.3321, 0.0029, 0.5965], ["C", 0.166, 0.1688, 0.5965], ["C", 0.3309, 0.5014, 0.5964], ["C", 0.497, 0.8344, 0.5959], ["C", 0.4993, 0.3356, 0.596], ["C", 0.6645, 0.6673, 0.5966], ["C", 0.8316, 0.0004, 0.5958], ["C", 0.6643, 0.1678, 0.5962], ["C", 0.8326, 0.5021, 0.596], ["C", 0.9987, 0.8347, 0.5959], ["C", 0.9986, 0.3358, 0.5958], ["Si", 0.1666, 0.6674, 0.5539], ["Si", 0.333, 0.0006, 0.5541], ["Si", 0.1667, 0.167, 0.5542], ["Si", 0.333, 0.5002, 0.554], ["Si", 0.4993, 0.8335, 0.5539], ["Si", 0.4998, 0.3337, 0.554], ["Si", 0.6664, 0.6666, 0.5542], ["Si", 0.8331, 0.9998, 0.5539], ["Si", 0.6659, 0.1667, 0.554], ["Si", 0.8332, 0.5004, 0.5541], ["Si", 0.9997, 0.8335, 0.5541], ["Si", 0.9998, 0.3338, 0.5537], ["C", 0.1667, 0.5, 0.5399], ["C", 0.3333, 0.8333, 0.5399], ["C", 0.1667, 1.0, 0.5399], ["C", 0.3333, 0.3333, 0.5399], ["C", 0.5, 0.6667, 0.5399], ["C", 0.5, 0.1667, 0.5399], ["C", 0.6667, 0.5, 0.5399], ["C", 0.8333, 0.8333, 0.5399], ["C", 0.6667, 1.0, 0.5399], ["C", 0.8333, 0.3333, 0.5399], ["C", 0.0, 0.6667, 0.5399], ["C", 0.0, 0.1667, 0.5399], ["Si", 0.1667, 0.5, 0.4978], ["Si", 0.3333, 0.8333, 0.4978], ["Si", 0.1667, 1.0, 0.4978], ["Si", 0.3333, 0.3333, 0.4978], ["Si", 0.5, 0.6667, 0.4978], ["Si", 0.5, 0.1667, 0.4978], ["Si", 0.6667, 0.5, 0.4978], ["Si", 0.8333, 0.8333, 0.4978], ["Si", 0.6667, 1.0, 0.4978], ["Si", 0.8333, 0.3333, 0.4978], ["Si", 0.0, 0.6667, 0.4978], ["Si", 0.0, 0.1667, 0.4978], ["C", 0.1667, 0.6667, 0.4838], ["C", 0.3333, 0.0, 0.4838], ["C", 0.1667, 0.1667, 0.4838], ["C", 0.3333, 0.5, 0.4838], ["C", 0.5, 0.8333, 0.4838], ["C", 0.5, 0.3333, 0.4838], ["C", 0.6667, 0.6667, 0.4838], ["C", 0.8333, 0.0, 0.4838], ["C", 0.6667, 0.1667, 0.4838], ["C", 0.8333, 0.5, 0.4838], ["C", 0.0, 0.8333, 0.4838], ["C", 0.0, 0.3333, 0.4838], ["Si", 0.1667, 0.6667, 0.4418], ["Si", 0.3333, 0.0, 0.4418], ["Si", 0.1667, 0.1667, 0.4418], ["Si", 0.3333, 0.5, 0.4418], ["Si", 0.5, 0.8333, 0.4418], ["Si", 0.5, 0.3333, 0.4418], ["Si", 0.6667, 0.6667, 0.4418], ["Si", 0.8333, 0.0, 0.4418], ["Si", 0.6667, 0.1667, 0.4418], ["Si", 0.8333, 0.5, 0.4418], ["Si", 0.0, 0.8333, 0.4418], ["Si", 0.0, 0.3333, 0.4418], ["C", 1.0, 0.5, 0.4279], ["C", 0.1667, 0.8333, 0.4279], ["C", 0.0, 0.0, 0.4279], ["C", 0.1667, 0.3333, 0.4279], ["C", 0.3333, 0.6667, 0.4279], ["C", 0.3333, 0.1667, 0.4279], ["C", 0.5, 0.5, 0.4279], ["C", 0.6667, 0.8333, 0.4279], ["C", 0.5, 1.0, 0.4279], ["C", 0.6667, 0.3333, 0.4279], ["C", 0.8333, 0.6667, 0.4279], ["C", 0.8333, 0.1667, 0.4279], ["Si", 1.0, 0.5, 0.3857], ["Si", 0.1667, 0.8333, 0.3857], ["Si", 0.0, 0.0, 0.3857], ["Si", 0.1667, 0.3333, 0.3857], ["Si", 0.3333, 0.6667, 0.3857], ["Si", 0.3333, 0.1667, 0.3857], ["Si", 0.5, 0.5, 0.3857], ["Si", 0.6667, 0.8333, 0.3857], ["Si", 0.5, 1.0, 0.3857], ["Si", 0.6667, 0.3333, 0.3857], ["Si", 0.8333, 0.6667, 0.3857], ["Si", 0.8333, 0.1667, 0.3857], ["C", 0.1667, 0.6667, 0.3717], ["C", 0.3333, 0.0, 0.3717], ["C", 0.1667, 0.1667, 0.3717], ["C", 0.3333, 0.5, 0.3717], ["C", 0.5, 0.8333, 0.3717], ["C", 0.5, 0.3333, 0.3717], ["C", 0.6667, 0.6667, 0.3717], ["C", 0.8333, 0.0, 0.3717], ["C", 0.6667, 0.1667, 0.3717], ["C", 0.8333, 0.5, 0.3717], ["C", 0.0, 0.8333, 0.3717], ["C", 0.0, 0.3333, 0.3717], ["H", 0.1667, 0.6667, 0.3479], ["H", 0.3333, 0.0, 0.3479], ["H", 0.1667, 0.1667, 0.3479], ["H", 0.3333, 0.5, 0.3479], ["H", 0.5, 0.8333, 0.3479], ["H", 0.5, 0.3333, 0.3479], ["H", 0.6667, 0.6667, 0.3479], ["H", 0.8333, 0.0, 0.3479], ["H", 0.6667, 0.1667, 0.3479], ["H", 0.8333, 0.5, 0.3479], ["H", 0.0, 0.8333, 0.3479], ["H", 0.0, 0.3333, 0.3479], ["Si", 0.0029, 0.5032, 0.9989], ["Si", 0.1717, 0.8361, 0.0028], ["Si", 0.9956, 0.9996, 0.9995], ["Si", 0.1672, 0.3329, 0.9984], ["Si", 0.3353, 0.6679, 0.9986], ["Si", 0.3372, 0.1681, 0.9995], ["Si", 0.5029, 0.4996, 0.9991], ["Si", 0.6657, 0.8326, 0.0004], ["Si", 0.5023, 0.0023, 0.0017], ["Si", 0.6689, 0.3346, 0.9996], ["Si", 0.8383, 0.6701, 0.9999], ["Si", 0.8348, 0.1723, 0.0003], ["C", 0.1687, 0.6661, 0.0141], ["C", 0.3362, 0.0039, 0.0152], ["C", 0.1668, 0.1662, 0.0126], ["C", 0.3352, 0.4996, 0.0126], ["C", 0.5001, 0.8327, 0.0141], ["C", 0.5017, 0.3346, 0.0137], ["C", 0.6688, 0.6664, 0.0133], ["C", 0.8317, 0.0021, 0.0139], ["C", 0.6693, 0.1699, 0.0146], ["C", 0.8363, 0.5023, 0.0133], ["C", 0.0015, 0.8361, 0.0142], ["C", 0.0035, 0.3369, 0.0132], ["Si", 0.167, 0.6659, 0.0561], ["Si", 0.3339, 0.0012, 0.0566], ["Si", 0.1668, 0.1667, 0.0554], ["Si", 0.3335, 0.4998, 0.0554], ["Si", 0.4997, 0.8328, 0.056], ["Si", 0.5001, 0.3336, 0.0558], ["Si", 0.6668, 0.6662, 0.0558], ["Si", 0.8329, 0.0005, 0.056], ["Si", 0.6673, 0.1674, 0.0562], ["Si", 0.834, 0.5005, 0.0557], ["Si", 0.9999, 0.8339, 0.0562], ["Si", 0.0009, 0.3343, 0.0557], ["C", 0.1667, 0.5, 0.0699], ["C", 0.3333, 0.8333, 0.0699], ["C", 0.1667, 1.0, 0.0699], ["C", 0.3333, 0.3333, 0.0699], ["C", 0.5, 0.6667, 0.0699], ["C", 0.5, 0.1667, 0.0699], ["C", 0.6667, 0.5, 0.0699], ["C", 0.8333, 0.8333, 0.0699], ["C", 0.6667, 1.0, 0.0699], ["C", 0.8333, 0.3333, 0.0699], ["C", 0.0, 0.6667, 0.0699], ["C", 0.0, 0.1667, 0.0699], ["Si", 0.1667, 0.5, 0.1121], ["Si", 0.3333, 0.8333, 0.1121], ["Si", 0.1667, 1.0, 0.1121], ["Si", 0.3333, 0.3333, 0.1121], ["Si", 0.5, 0.6667, 0.1121], ["Si", 0.5, 0.1667, 0.1121], ["Si", 0.6667, 0.5, 0.1121], ["Si", 0.8333, 0.8333, 0.1121], ["Si", 0.6667, 1.0, 0.1121], ["Si", 0.8333, 0.3333, 0.1121], ["Si", 0.0, 0.6667, 0.1121], ["Si", 0.0, 0.1667, 0.1121], ["C", 0.1667, 0.6667, 0.1261], ["C", 0.3333, 0.0, 0.1261], ["C", 0.1667, 0.1667, 0.1261], ["C", 0.3333, 0.5, 0.1261], ["C", 0.5, 0.8333, 0.1261], ["C", 0.5, 0.3333, 0.1261], ["C", 0.6667, 0.6667, 0.1261], ["C", 0.8333, 0.0, 0.1261], ["C", 0.6667, 0.1667, 0.1261], ["C", 0.8333, 0.5, 0.1261], ["C", 0.0, 0.8333, 0.1261], ["C", 0.0, 0.3333, 0.1261], ["Si", 0.1667, 0.6667, 0.1681], ["Si", 0.3333, 0.0, 0.1681], ["Si", 0.1667, 0.1667, 0.1681], ["Si", 0.3333, 0.5, 0.1681], ["Si", 0.5, 0.8333, 0.1681], ["Si", 0.5, 0.3333, 0.1681], ["Si", 0.6667, 0.6667, 0.1681], ["Si", 0.8333, 0.0, 0.1681], ["Si", 0.6667, 0.1667, 0.1681], ["Si", 0.8333, 0.5, 0.1681], ["Si", 0.0, 0.8333, 0.1681], ["Si", 0.0, 0.3333, 0.1681], ["C", 1.0, 0.5, 0.182], ["C", 0.1667, 0.8333, 0.182], ["C", 0.0, 0.0, 0.182], ["C", 0.1667, 0.3333, 0.182], ["C", 0.3333, 0.6667, 0.182], ["C", 0.3333, 0.1667, 0.182], ["C", 0.5, 0.5, 0.182], ["C", 0.6667, 0.8333, 0.182], ["C", 0.5, 1.0, 0.182], ["C", 0.6667, 0.3333, 0.182], ["C", 0.8333, 0.6667, 0.182], ["C", 0.8333, 0.1667, 0.182], ["Si", 1.0, 0.5, 0.2241], ["Si", 0.1667, 0.8333, 0.2241], ["Si", 0.0, 0.0, 0.2241], ["Si", 0.1667, 0.3333, 0.2241], ["Si", 0.3333, 0.6667, 0.2241], ["Si", 0.3333, 0.1667, 0.2241], ["Si", 0.5, 0.5, 0.2241], ["Si", 0.6667, 0.8333, 0.2241], ["Si", 0.5, 1.0, 0.2241], ["Si", 0.6667, 0.3333, 0.2241], ["Si", 0.8333, 0.6667, 0.2241], ["Si", 0.8333, 0.1667, 0.2241], ["C", 0.1667, 0.6667, 0.2382], ["C", 0.3333, 0.0, 0.2382], ["C", 0.1667, 0.1667, 0.2382], ["C", 0.3333, 0.5, 0.2382], ["C", 0.5, 0.8333, 0.2382], ["C", 0.5, 0.3333, 0.2382], ["C", 0.6667, 0.6667, 0.2382], ["C", 0.8333, 0.0, 0.2382], ["C", 0.6667, 0.1667, 0.2382], ["C", 0.8333, 0.5, 0.2382], ["C", 0.0, 0.8333, 0.2382], ["C", 0.0, 0.3333, 0.2382], ["H", 0.1667, 0.6667, 0.262], ["H", 0.3333, 0.0, 0.262], ["H", 0.1667, 0.1667, 0.262], ["H", 0.3333, 0.5, 0.262], ["H", 0.5, 0.8333, 0.262], ["H", 0.5, 0.3333, 0.262], ["H", 0.6667, 0.6667, 0.262], ["H", 0.8333, 0.0, 0.262], ["H", 0.6667, 0.1667, 0.262], ["H", 0.8333, 0.5, 0.262], ["H", 0.0, 0.8333, 0.262], ["H", 0.0, 0.3333, 0.262], ["O", 0.8423, 0.3386, 0.709], ["Sc", 0.9685, 0.3361, 0.9297], ["O", 0.1651, 0.3307, 0.9613], ["O", 0.631, 0.5084, 0.7138], ["Sc", 0.1873, 0.5889, 0.8725], ["Sc", 0.5582, 0.8228, 0.8917], ["O", 0.4658, 0.663, 0.7012], ["O", 0.5012, 0.0044, 0.9662], ["Sc", 0.5443, 0.3722, 0.6751], ["Sc", 0.7661, 0.2767, 0.7932], ["O", 0.3241, 0.9728, 0.8363], ["N", 0.0469, 0.0398, 0.7594], ["Sc", 0.6604, 0.1434, 0.7224], ["O", 0.1586, 0.3357, 0.6471], ["Nd", 0.9027, 0.029, 0.8631], ["O", 0.4838, 0.7831, 0.7956], ["O", 0.9572, 0.152, 0.9118], ["Nd", 0.624, 0.1551, 0.8708], ["Sc", 0.3932, 0.9565, 0.9306], ["O", 0.8736, 0.984, 0.8114], ["O", 0.3309, 0.3373, 0.6974], ["O", 0.1742, 0.8738, 0.9159], ["O", 0.5147, 0.5221, 0.7759], ["Sc", 0.1578, 0.1664, 0.6749], ["O", 0.1462, 0.4924, 0.6959], ["O", 0.7612, 0.855, 0.9059], ["Sc", 0.3301, 0.5009, 0.675], ["O", 0.0034, 0.5105, 0.9615], ["O", 0.3332, 0.8475, 0.6956], ["O", 0.6691, 0.8257, 0.9639], ["N", 0.6972, 0.5265, 0.9062], ["Sc", 0.9782, 0.8247, 0.6732], ["O", 0.1715, 0.0083, 0.6971], ["Sc", 0.5289, 0.496, 0.8803], ["O", 0.4501, 0.1374, 0.9058], ["O", 0.8342, 0.841, 0.7025], ["Sc", 0.1074, 0.1824, 0.7962], ["O", 0.0132, 0.7548, 0.7667], ["O", 0.6239, 0.9217, 0.8531], ["O", 0.4866, 0.494, 0.647], ["Sc", 0.3246, 0.5025, 0.9366], ["O", 0.1633, 0.836, 0.6472], ["Nd", 0.854, 0.5495, 0.7324], ["O", 0.7344, 0.8308, 0.7597], ["Sc", 0.6374, 0.7003, 0.7224], ["O", 0.4885, 0.9943, 0.6469], ["Sc", 0.6124, 0.4806, 0.8107], ["Sc", 0.8206, 0.4882, 0.8732], ["Sc", 0.0292, 0.6958, 0.9407], ["O", 0.1033, 0.007, 0.8745], ["O", 0.8411, 0.1854, 0.9637], ["O", 0.3384, 0.1766, 0.6477], ["Sc", 0.7853, 0.0068, 0.9384], ["O", 0.606, 0.998, 0.9136], ["O", 0.835, 0.1706, 0.6453], ["Nd", 0.1531, 0.1057, 0.9279], ["O", 0.3127, 0.2145, 0.8035], ["N", 0.035, 0.6498, 0.8677], ["Sc", 0.5286, 0.3242, 0.9345], ["O", 0.2505, 0.6298, 0.829], ["O", 0.1985, 0.3893, 0.78], ["O", 0.5085, 0.499, 0.9613], ["O", 0.0082, 0.5097, 0.6462], ["O", 0.3468, 0.1731, 0.9626], ["Sc", 0.4248, 0.1055, 0.796], ["Sc", 0.6861, 0.9581, 0.7908], ["O", 0.8407, 0.3916, 0.8315], ["Sc", 0.3789, 0.5618, 0.8007], ["O", 0.8109, 0.6536, 0.8125], ["O", 0.3363, 0.6617, 0.9623], ["O", 0.6085, 0.319, 0.7822], ["Sc", 0.1546, 0.9333, 0.7405], ["O", 0.6543, 0.8427, 0.6459], ["Nd", 0.0215, 0.6164, 0.8099], ["O", 0.5132, 0.1993, 0.7012], ["Nd", 0.4141, 0.3017, 0.7448], ["O", 0.1591, 0.478, 0.9097], ["Nd", 0.0484, 0.3565, 0.7407], ["N", 0.3576, 0.0545, 0.7554], ["O", 0.8533, 0.6826, 0.9626], ["Sc", 0.82, 0.9986, 0.6698], ["N", 0.7941, 0.1382, 0.7609], ["Sc", 0.164, 0.6771, 0.6762], ["O", 0.3498, 0.7973, 0.8804], ["O", 0.6003, 0.08, 0.8117], ["Nd", 0.3018, 0.2141, 0.8544], ["Sc", 0.8947, 0.8399, 0.7849], ["O", 0.1022, 0.2238, 0.8405], ["O", 0.4923, 0.6276, 0.9081], ["Sc", 0.9592, 0.3385, 0.6726], ["Sc", 0.424, 0.8473, 0.832], ["O", 0.6665, 0.3359, 0.9636], ["O", 0.5846, 0.3604, 0.8532], ["N", 0.9974, 0.0021, 0.6485], ["O", 0.988, 0.1731, 0.6985], ["Sc", 0.5027, 0.8436, 0.6772], ["O", 0.8301, 0.3337, 0.8966], ["N", 0.6751, 0.9825, 0.7038], ["O", 0.3618, 0.3408, 0.9056], ["O", 0.3305, 0.6684, 0.6473], ["Sc", 0.8662, 0.0137, 0.7335], ["Sc", 0.1784, 0.8655, 0.8726], ["O", 0.9356, 0.452, 0.7706], ["O", 0.1795, 0.8355, 0.9668], ["O", 0.836, 0.6717, 0.6468], ["O", 0.9758, 0.9973, 0.9631], ["Sc", 0.3564, 0.0272, 0.677], ["Sc", 0.6891, 0.6757, 0.9344], ["O", 0.6653, 0.3436, 0.6464], ["O", 0.0266, 0.7038, 0.7025], ["O", 0.47, 0.5232, 0.8371]]}, "structure_after_r2scan": {"lattice_angstrom": [[9.228, 5.328, 0.0], [-9.228, 5.328, 0.0], [0.0, 0.0, 44.935]], "sites_fractional": [["Si", 0.9984, 0.5013, 0.6097], ["Si", 0.1641, 0.8334, 0.6101], ["Si", 0.9981, 0.9984, 0.6108], ["Si", 0.1631, 0.332, 0.6102], ["Si", 0.3313, 0.6661, 0.6101], ["Si", 0.3338, 0.1684, 0.6104], ["Si", 0.4977, 0.4986, 0.6105], ["Si", 0.6626, 0.8321, 0.6094], ["Si", 0.4976, 0.9989, 0.6104], ["Si", 0.6664, 0.3344, 0.6105], ["Si", 0.8315, 0.6655, 0.6107], ["Si", 0.8306, 0.1657, 0.6088], ["C", 0.166, 0.6675, 0.5963], ["C", 0.3316, 0.0006, 0.5966], ["C", 0.166, 0.167, 0.5967], ["C", 0.3309, 0.4992, 0.5967], ["C", 0.4967, 0.8323, 0.5959], ["C", 0.4992, 0.3336, 0.5962], ["C", 0.6641, 0.6655, 0.5967], ["C", 0.8313, 0.9989, 0.5959], ["C", 0.6641, 0.166, 0.5964], ["C", 0.8324, 0.4999, 0.596], ["C", 0.9984, 0.8325, 0.596], ["C", 0.9984, 0.3337, 0.596], ["Si", 0.1665, 0.6669, 0.554], ["Si", 0.3329, 0.0002, 0.5542], ["Si", 0.1667, 0.1666, 0.5543], ["Si", 0.3329, 0.4997, 0.5542], ["Si", 0.4992, 0.833, 0.5539], ["Si", 0.4998, 0.3333, 0.5541], ["Si", 0.6662, 0.6662, 0.5543], ["Si", 0.833, 0.9995, 0.5539], ["Si", 0.6659, 0.1664, 0.5541], ["Si", 0.8332, 0.5, 0.5541], ["Si", 0.9997, 0.8331, 0.5541], ["Si", 0.9998, 0.3334, 0.5539], ["C", 0.1667, 0.5, 0.5399], ["C", 0.3333, 0.8333, 0.5399], ["C", 0.1667, 1.0, 0.5399], ["C", 0.3333, 0.3333, 0.5399], ["C", 0.5, 0.6667, 0.5399], ["C", 0.5, 0.1667, 0.5399], ["C", 0.6667, 0.5, 0.5399], ["C", 0.8333, 0.8333, 0.5399], ["C", 0.6667, 1.0, 0.5399], ["C", 0.8333, 0.3333, 0.5399], ["C", 0.0, 0.6667, 0.5399], ["C", 0.0, 0.1667, 0.5399], ["Si", 0.1667, 0.5, 0.4978], ["Si", 0.3333, 0.8333, 0.4978], ["Si", 0.1667, 1.0, 0.4978], ["Si", 0.3333, 0.3333, 0.4978], ["Si", 0.5, 0.6667, 0.4978], ["Si", 0.5, 0.1667, 0.4978], ["Si", 0.6667, 0.5, 0.4978], ["Si", 0.8333, 0.8333, 0.4978], ["Si", 0.6667, 1.0, 0.4978], ["Si", 0.8333, 0.3333, 0.4978], ["Si", 0.0, 0.6667, 0.4978], ["Si", 0.0, 0.1667, 0.4978], ["C", 0.1667, 0.6667, 0.4838], ["C", 0.3333, 0.0, 0.4838], ["C", 0.1667, 0.1667, 0.4838], ["C", 0.3333, 0.5, 0.4838], ["C", 0.5, 0.8333, 0.4838], ["C", 0.5, 0.3333, 0.4838], ["C", 0.6667, 0.6667, 0.4838], ["C", 0.8333, 0.0, 0.4838], ["C", 0.6667, 0.1667, 0.4838], ["C", 0.8333, 0.5, 0.4838], ["C", 0.0, 0.8333, 0.4838], ["C", 0.0, 0.3333, 0.4838], ["Si", 0.1667, 0.6667, 0.4418], ["Si", 0.3333, 0.0, 0.4418], ["Si", 0.1667, 0.1667, 0.4418], ["Si", 0.3333, 0.5, 0.4418], ["Si", 0.5, 0.8333, 0.4418], ["Si", 0.5, 0.3333, 0.4418], ["Si", 0.6667, 0.6667, 0.4418], ["Si", 0.8333, 0.0, 0.4418], ["Si", 0.6667, 0.1667, 0.4418], ["Si", 0.8333, 0.5, 0.4418], ["Si", 0.0, 0.8333, 0.4418], ["Si", 0.0, 0.3333, 0.4418], ["C", 1.0, 0.5, 0.4279], ["C", 0.1667, 0.8333, 0.4279], ["C", 0.0, 0.0, 0.4279], ["C", 0.1667, 0.3333, 0.4279], ["C", 0.3333, 0.6667, 0.4279], ["C", 0.3333, 0.1667, 0.4279], ["C", 0.5, 0.5, 0.4279], ["C", 0.6667, 0.8333, 0.4279], ["C", 0.5, 1.0, 0.4279], ["C", 0.6667, 0.3333, 0.4279], ["C", 0.8333, 0.6667, 0.4279], ["C", 0.8333, 0.1667, 0.4279], ["Si", 1.0, 0.5, 0.3857], ["Si", 0.1667, 0.8333, 0.3857], ["Si", 0.0, 0.0, 0.3857], ["Si", 0.1667, 0.3333, 0.3857], ["Si", 0.3333, 0.6667, 0.3857], ["Si", 0.3333, 0.1667, 0.3857], ["Si", 0.5, 0.5, 0.3857], ["Si", 0.6667, 0.8333, 0.3857], ["Si", 0.5, 1.0, 0.3857], ["Si", 0.6667, 0.3333, 0.3857], ["Si", 0.8333, 0.6667, 0.3857], ["Si", 0.8333, 0.1667, 0.3857], ["C", 0.1667, 0.6667, 0.3717], ["C", 0.3333, 0.0, 0.3717], ["C", 0.1667, 0.1667, 0.3717], ["C", 0.3333, 0.5, 0.3717], ["C", 0.5, 0.8333, 0.3717], ["C", 0.5, 0.3333, 0.3717], ["C", 0.6667, 0.6667, 0.3717], ["C", 0.8333, 0.0, 0.3717], ["C", 0.6667, 0.1667, 0.3717], ["C", 0.8333, 0.5, 0.3717], ["C", 0.0, 0.8333, 0.3717], ["C", 0.0, 0.3333, 0.3717], ["H", 0.1667, 0.6667, 0.3479], ["H", 0.3333, 0.0, 0.3479], ["H", 0.1667, 0.1667, 0.3479], ["H", 0.3333, 0.5, 0.3479], ["H", 0.5, 0.8333, 0.3479], ["H", 0.5, 0.3333, 0.3479], ["H", 0.6667, 0.6667, 0.3479], ["H", 0.8333, 0.0, 0.3479], ["H", 0.6667, 0.1667, 0.3479], ["H", 0.8333, 0.5, 0.3479], ["H", 0.0, 0.8333, 0.3479], ["H", 0.0, 0.3333, 0.3479], ["Si", 0.002, 0.5, 0.999], ["Si", 0.1705, 0.835, 0.0027], ["Si", 0.9968, 0.9981, 0.9992], ["Si", 0.1666, 0.3308, 0.9982], ["Si", 0.3353, 0.6679, 0.9983], ["Si", 0.3364, 0.1665, 0.9994], ["Si", 0.5024, 0.4975, 0.9988], ["Si", 0.666, 0.8301, 0.0], ["Si", 0.502, 0.0015, 0.0015], ["Si", 0.6686, 0.3329, 0.9997], ["Si", 0.8384, 0.668, 0.9999], ["Si", 0.8339, 0.1688, 0.9998], ["C", 0.1684, 0.665, 0.0139], ["C", 0.3358, 0.0023, 0.015], ["C", 0.1669, 0.1651, 0.0125], ["C", 0.3348, 0.499, 0.0121], ["C", 0.5007, 0.8319, 0.0137], ["C", 0.5013, 0.333, 0.0137], ["C", 0.6685, 0.6644, 0.0132], ["C", 0.832, 0.9998, 0.0135], ["C", 0.6694, 0.1682, 0.0144], ["C", 0.8362, 0.5005, 0.0133], ["C", 0.0011, 0.8347, 0.0142], ["C", 0.0025, 0.334, 0.013], ["Si", 0.167, 0.6656, 0.0559], ["Si", 0.3338, 0.001, 0.0565], ["Si", 0.1666, 0.1663, 0.0553], ["Si", 0.3334, 0.4996, 0.0552], ["Si", 0.4998, 0.8326, 0.0558], ["Si", 0.5, 0.3332, 0.0558], ["Si", 0.6668, 0.6658, 0.0557], ["Si", 0.8328, 0.0, 0.0557], ["Si", 0.6674, 0.1671, 0.0561], ["Si", 0.8339, 0.5001, 0.0557], ["Si", 0.9997, 0.8337, 0.0561], ["Si", 0.0006, 0.3337, 0.0555], ["C", 0.1667, 0.5, 0.0699], ["C", 0.3333, 0.8333, 0.0699], ["C", 0.1667, 1.0, 0.0699], ["C", 0.3333, 0.3333, 0.0699], ["C", 0.5, 0.6667, 0.0699], ["C", 0.5, 0.1667, 0.0699], ["C", 0.6667, 0.5, 0.0699], ["C", 0.8333, 0.8333, 0.0699], ["C", 0.6667, 1.0, 0.0699], ["C", 0.8333, 0.3333, 0.0699], ["C", 0.0, 0.6667, 0.0699], ["C", 0.0, 0.1667, 0.0699], ["Si", 0.1667, 0.5, 0.1121], ["Si", 0.3333, 0.8333, 0.1121], ["Si", 0.1667, 1.0, 0.1121], ["Si", 0.3333, 0.3333, 0.1121], ["Si", 0.5, 0.6667, 0.1121], ["Si", 0.5, 0.1667, 0.1121], ["Si", 0.6667, 0.5, 0.1121], ["Si", 0.8333, 0.8333, 0.1121], ["Si", 0.6667, 1.0, 0.1121], ["Si", 0.8333, 0.3333, 0.1121], ["Si", 0.0, 0.6667, 0.1121], ["Si", 0.0, 0.1667, 0.1121], ["C", 0.1667, 0.6667, 0.1261], ["C", 0.3333, 0.0, 0.1261], ["C", 0.1667, 0.1667, 0.1261], ["C", 0.3333, 0.5, 0.1261], ["C", 0.5, 0.8333, 0.1261], ["C", 0.5, 0.3333, 0.1261], ["C", 0.6667, 0.6667, 0.1261], ["C", 0.8333, 0.0, 0.1261], ["C", 0.6667, 0.1667, 0.1261], ["C", 0.8333, 0.5, 0.1261], ["C", 0.0, 0.8333, 0.1261], ["C", 0.0, 0.3333, 0.1261], ["Si", 0.1667, 0.6667, 0.1681], ["Si", 0.3333, 0.0, 0.1681], ["Si", 0.1667, 0.1667, 0.1681], ["Si", 0.3333, 0.5, 0.1681], ["Si", 0.5, 0.8333, 0.1681], ["Si", 0.5, 0.3333, 0.1681], ["Si", 0.6667, 0.6667, 0.1681], ["Si", 0.8333, 0.0, 0.1681], ["Si", 0.6667, 0.1667, 0.1681], ["Si", 0.8333, 0.5, 0.1681], ["Si", 0.0, 0.8333, 0.1681], ["Si", 0.0, 0.3333, 0.1681], ["C", 1.0, 0.5, 0.182], ["C", 0.1667, 0.8333, 0.182], ["C", 0.0, 0.0, 0.182], ["C", 0.1667, 0.3333, 0.182], ["C", 0.3333, 0.6667, 0.182], ["C", 0.3333, 0.1667, 0.182], ["C", 0.5, 0.5, 0.182], ["C", 0.6667, 0.8333, 0.182], ["C", 0.5, 1.0, 0.182], ["C", 0.6667, 0.3333, 0.182], ["C", 0.8333, 0.6667, 0.182], ["C", 0.8333, 0.1667, 0.182], ["Si", 1.0, 0.5, 0.2241], ["Si", 0.1667, 0.8333, 0.2241], ["Si", 0.0, 0.0, 0.2241], ["Si", 0.1667, 0.3333, 0.2241], ["Si", 0.3333, 0.6667, 0.2241], ["Si", 0.3333, 0.1667, 0.2241], ["Si", 0.5, 0.5, 0.2241], ["Si", 0.6667, 0.8333, 0.2241], ["Si", 0.5, 1.0, 0.2241], ["Si", 0.6667, 0.3333, 0.2241], ["Si", 0.8333, 0.6667, 0.2241], ["Si", 0.8333, 0.1667, 0.2241], ["C", 0.1667, 0.6667, 0.2382], ["C", 0.3333, 0.0, 0.2382], ["C", 0.1667, 0.1667, 0.2382], ["C", 0.3333, 0.5, 0.2382], ["C", 0.5, 0.8333, 0.2382], ["C", 0.5, 0.3333, 0.2382], ["C", 0.6667, 0.6667, 0.2382], ["C", 0.8333, 0.0, 0.2382], ["C", 0.6667, 0.1667, 0.2382], ["C", 0.8333, 0.5, 0.2382], ["C", 0.0, 0.8333, 0.2382], ["C", 0.0, 0.3333, 0.2382], ["H", 0.1667, 0.6667, 0.262], ["H", 0.3333, 0.0, 0.262], ["H", 0.1667, 0.1667, 0.262], ["H", 0.3333, 0.5, 0.262], ["H", 0.5, 0.8333, 0.262], ["H", 0.5, 0.3333, 0.262], ["H", 0.6667, 0.6667, 0.262], ["H", 0.8333, 0.0, 0.262], ["H", 0.6667, 0.1667, 0.262], ["H", 0.8333, 0.5, 0.262], ["H", 0.0, 0.8333, 0.262], ["H", 0.0, 0.3333, 0.262], ["O", 0.8398, 0.3292, 0.7096], ["Sc", 0.9709, 0.3271, 0.9293], ["O", 0.1652, 0.3284, 0.9609], ["O", 0.6367, 0.4991, 0.7151], ["Sc", 0.1864, 0.5726, 0.8701], ["Sc", 0.5679, 0.8133, 0.8907], ["O", 0.4706, 0.6577, 0.7004], ["O", 0.5015, 0.0067, 0.9659], ["Sc", 0.545, 0.3666, 0.6752], ["Sc", 0.7664, 0.2602, 0.7928], ["O", 0.3313, 0.9683, 0.8369], ["N", 0.0464, 0.0182, 0.7594], ["Sc", 0.6552, 0.1315, 0.7231], ["O", 0.1578, 0.3311, 0.6476], ["Nd", 0.9143, 0.0213, 0.8636], ["O", 0.4955, 0.7644, 0.798], ["O", 0.9662, 0.1444, 0.9111], ["Nd", 0.6242, 0.1412, 0.8714], ["Sc", 0.3976, 0.9376, 0.9305], ["O", 0.878, 0.9642, 0.8125], ["O", 0.332, 0.3326, 0.6985], ["O", 0.1807, 0.8527, 0.915], ["O", 0.5104, 0.5017, 0.776], ["Sc", 0.1587, 0.1608, 0.6751], ["O", 0.1443, 0.4861, 0.6968], ["O", 0.7683, 0.8446, 0.9053], ["Sc", 0.3295, 0.4945, 0.6752], ["O", 0.0043, 0.5044, 0.9615], ["O", 0.3325, 0.8415, 0.6956], ["O", 0.6707, 0.8202, 0.9634], ["N", 0.6934, 0.511, 0.9058], ["Sc", 0.977, 0.8186, 0.673], ["O", 0.1714, 0.0021, 0.6972], ["Sc", 0.5231, 0.4788, 0.8803], ["O", 0.4498, 0.1193, 0.9058], ["O", 0.832, 0.834, 0.7019], ["Sc", 0.1099, 0.1659, 0.7954], ["O", 0.0147, 0.736, 0.7672], ["O", 0.6382, 0.925, 0.8533], ["O", 0.4857, 0.4881, 0.6473], ["Sc", 0.3241, 0.5017, 0.937], ["O", 0.1629, 0.8311, 0.6474], ["Nd", 0.8575, 0.5356, 0.7324], ["O", 0.7365, 0.8156, 0.7598], ["Sc", 0.6393, 0.6896, 0.7219], ["O", 0.4877, 0.9895, 0.6469], ["Sc", 0.6062, 0.458, 0.8101], ["Sc", 0.8193, 0.4736, 0.8727], ["Sc", 0.03, 0.6874, 0.9412], ["O", 0.1105, 0.9969, 0.8759], ["O", 0.8406, 0.176, 0.9629], ["O", 0.3386, 0.173, 0.6479], ["Sc", 0.7956, 0.9974, 0.9382], ["O", 0.6058, 0.9812, 0.9136], ["O", 0.8353, 0.167, 0.6456], ["Nd", 0.1593, 0.0969, 0.9274], ["O", 0.3166, 0.2007, 0.8023], ["N", 0.0354, 0.6365, 0.8659], ["Sc", 0.5267, 0.3074, 0.9342], ["O", 0.2444, 0.6165, 0.8259], ["O", 0.1986, 0.3682, 0.7777], ["O", 0.5062, 0.4949, 0.9611], ["O", 0.0073, 0.5045, 0.6465], ["O", 0.3444, 0.1721, 0.9624], ["Sc", 0.4267, 0.0914, 0.795], ["Sc", 0.6934, 0.9425, 0.7918], ["O", 0.8379, 0.3711, 0.8314], ["Sc", 0.3737, 0.5411, 0.8006], ["O", 0.8058, 0.6294, 0.8118], ["O", 0.3371, 0.6652, 0.9616], ["O", 0.609, 0.3022, 0.7805], ["Sc", 0.1556, 0.9138, 0.7395], ["O", 0.6545, 0.8396, 0.6459], ["Nd", 0.0138, 0.5948, 0.8094], ["O", 0.5118, 0.1926, 0.7016], ["Nd", 0.4165, 0.2886, 0.7444], ["O", 0.1596, 0.4729, 0.9092], ["Nd", 0.0439, 0.3409, 0.7401], ["N", 0.36, 0.0377, 0.7545], ["O", 0.8536, 0.6768, 0.9625], ["Sc", 0.8193, 0.9944, 0.6697], ["N", 0.8016, 0.1248, 0.7614], ["Sc", 0.1628, 0.6712, 0.6762], ["O", 0.3553, 0.7783, 0.8773], ["O", 0.5983, 0.061, 0.8104], ["Nd", 0.3056, 0.1966, 0.8533], ["Sc", 0.8958, 0.8219, 0.785], ["O", 0.1074, 0.21, 0.8398], ["O", 0.4928, 0.6155, 0.9076], ["Sc", 0.959, 0.3336, 0.6729], ["Sc", 0.4294, 0.8377, 0.8316], ["O", 0.6667, 0.3331, 0.9638], ["O", 0.5799, 0.3386, 0.8534], ["N", 0.9979, 0.9983, 0.6487], ["O", 0.9889, 0.1661, 0.6994], ["Sc", 0.5021, 0.8377, 0.6769], ["O", 0.8276, 0.3176, 0.8962], ["N", 0.6745, 0.9773, 0.7039], ["O", 0.3574, 0.3204, 0.9041], ["O", 0.3292, 0.6628, 0.6475], ["Sc", 0.8699, 0.0004, 0.7335], ["Sc", 0.1818, 0.8514, 0.872], ["O", 0.9346, 0.4354, 0.7702], ["O", 0.1742, 0.8348, 0.9667], ["O", 0.8354, 0.6674, 0.6467], ["O", 0.9812, 0.9949, 0.9626], ["Sc", 0.3554, 0.0208, 0.6766], ["Sc", 0.687, 0.6611, 0.9343], ["O", 0.6651, 0.3393, 0.6465], ["O", 0.0271, 0.6996, 0.7033], ["O", 0.4565, 0.4935, 0.8372]]}, "definitions": "The barrier for holes is the channel's valence edge less the insulator's, and that for electrons is the insulator's conduction edge less the channel's. By our own rule, the glass's valence edge passes over one filled level for every 20 anions, which in oxides usually puts it 0.2 to 0.7 eV under the highest, and with nitrogen can put it further. Its conduction edge passes over up to as many empty levels that are spread over fewer than ten atoms.", "run_times": ["r²SCAN and HSE06 on the channel's crystal in our DFT code (8 atoms): 8 s on 16 vCPUs (Intel Xeon).", "melt, quench and vibrations of the glass with PET-MAD, 6 runs (107 atoms): 1,344 to 2,649 s each on 4 vCPUs (AMD EPYC, Intel Xeon).", "r²SCAN relaxation of the glass in our DFT code, 6 runs (107 atoms): 160 to 1,058 s each on 16 vCPUs (AMD EPYC, Intel Xeon).", "levels of the glass in our DFT code, once with HSE06 and twice with dielectric-dependent PBE0, 6 runs (107 atoms): 272 to 706 s each on 16 vCPUs (AMD EPYC, Intel Xeon).", "melt and quench of the insulator on the channel with PET-MAD, 10 runs (279 atoms): 768 to 2,705 s each on 16 vCPUs (AMD EPYC, Intel Xeon).", "r²SCAN relaxation of the stack in our DFT code, 10 runs (375 atoms): 224 to 622 s each on 16 vCPUs (AMD EPYC, Intel Xeon)."]}